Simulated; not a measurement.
{"material": "amorphous SiO₂/largely crystalline HfO₂ with an oxide layer of 75% Ra and 25% Ta", "family": "dipole layers between amorphous silica and largely crystalline hafnia", "design": {"dopant": "Ra", "codopant": "Ta", "share": 25}, "added_cations_1e14_per_cm2": {"Ra": 5.44, "Ta": 1.81}, "method": "Learned potentials made this structure. NEP89 quenched the two films, and PET-MAD relaxed them, and then, with every mass set to 25 u, melted the middle of the stack at 5000 K, held it at 3200 K for 4.5 ps, cooled it to 1400 K in 9 ps and then to 100 K, and relaxed it. r²SCAN at 500 eV (PAW, Γ point, dipole correction) then relaxed it for up to 12 steps, towards 0.12 eV/Å. Atoms tagged 0 stayed where the potentials put them, and those tagged 2 moved as one body. The undoped stacks' and crystalline oxides' values were calculated beforehand in the DFT code, with the same PAW files. A threshold shift is the vacuum step of a blank, which is the same stack with a layer of HfO₂, less this stack's.", "check_against_measurements": "This method missed its check: for six elements, differences between mean shifts were 0.32 V off, where 0.25 was allowed and predicting no change gives 0.44. That supports a large change's direction, and not its size. The other quantities are unchecked. No measured shift was compared for Ra.", "limits": "There is no silicon channel, gate metal or fixed charge, and the layer was put at the interface by hand. The potentials have no explicit long-range electrostatics. PET-MAD's energies favour large dipoles more than r²SCAN's do, so it probably exaggerates differences between layers. The slab's free faces can set its gap. The melt's height is fixed by an assumed volume for each oxide, which the added thickness mostly repeats.", "note": "This is one small glass. Its step scatters from glass to glass by 0.6 to 1.2 V, depending on the layer, so only the mean of many is a prediction. A state's shares are as the DFT code divides it among the atoms, and another division would give other shares.", "zero_of_the_shifts": "The blank only adds HfO₂ to HfO₂, which should shift nothing, yet its vacuum step lies 0.26 ± 0.05 V from that of the stack with no layer, for an unknown cause. So the zero of these shifts is unsure by about that much, and those from the blank were mostly more negative than the measured ones.", "threshold_shift_of_all_cells_V": {"mean": -0.951, "standard_error": 0.089, "cells": 128, "mean_from_the_stack_with_no_layer": -0.686}, "r2SCAN": {"vacuum_step_hafnia_less_silica_eV": -0.173, "slab_gap_eV": 3.837, "highest_filled_state_shares": {"O": 0.93, "Si": 0.0, "Hf": 0.03, "Ra": 0.04, "Ta": 0.01}, "lowest_empty_state_shares": {"O": 0.48, "Si": 0.01, "Hf": 0.45, "Ra": 0.05, "Ta": 0.0}, "threshold_shift_V": -1.32, "largest_force_left_eV_per_angstrom": 0.033, "dopants": {"Ra": {"effective_coordination_number": 6.7, "oxygen_bond_angstrom": 2.861, "share_of_its_oxygens_on_Si": 0.19, "share_of_its_oxygens_on_Hf": 0.75}, "Ta": {"effective_coordination_number": 5.12, "oxygen_bond_angstrom": 1.948, "share_of_its_oxygens_on_Si": 0.0, "share_of_its_oxygens_on_Hf": 0.8}}, "Si_O_Si_bridges": 47, "oxygens_on_one_Si": 2, "O_O_bonds": 0}, "HSE06_on_that_structure": {"vacuum_step_hafnia_less_silica_eV": -0.255, "slab_gap_eV": 4.783}, "structure_from_the_learned_potentials": {"cell_angstrom": [10.5, 10.5, 30.0], "elements": "O Si Si O O Si Si O O Si O O Si O O O O O Si O O O O O O O O O Si O O Si O O O Si Si O O O Si O O O Si O O Si O O Si Si Si O Si O O O O Si O O Si Si Si O Si Si O O O O Hf Hf O Hf Hf O O O Hf Hf O O O O O O O O O O Hf O O O Hf Hf Hf O O O O O O Hf O Hf O O O O O O O O O Hf Hf Hf O O O Hf O O O Hf O O Hf Hf Hf O O Hf O O Hf O O Hf O Hf O O Ra O O Ra Ta O Ta Ra Ra O O O O Ra Ra O O", "tags": "1000101111101001001100001010101011101111000010000101110001101010001001101211121122121222121222211212211122211212112222212111111212112122221111221111111111111111111", "positions_angstrom": [[10.365, 0.052, 10.026], [2.773, 7.508, 6.062], [5.548, 6.995, 6.866], [3.584, 1.217, 7.807], [2.642, 1.792, 10.083], [3.217, 6.475, 8.572], [10.431, 4.879, 10.529], [2.791, 2.673, 12.439], [4.279, 10.149, 9.891], [4.639, 9.764, 11.436], [8.218, 2.529, 9.21], [2.497, 7.604, 7.661], [2.514, 1.127, 12.979], [8.548, 8.969, 5.904], [0.393, 4.509, 6.641], [0.962, 0.659, 12.469], [6.854, 7.806, 7.378], [10.115, 5.268, 9.004], [3.936, 1.13, 9.343], [0.623, 4.615, 18.841], [9.142, 8.653, 8.474], [6.147, 5.694, 6.104], [2.276, 0.732, 5.675], [8.913, 0.657, 7.441], [1.271, 4.001, 10.712], [10.33, 0.14, 5.297], [8.791, 0.31, 12.17], [8.212, 4.478, 7.348], [10.289, 10.394, 11.64], [4.796, 1.503, 5.524], [9.157, 4.067, 11.134], [2.027, 4.667, 6.594], [3.035, 6.656, 10.147], [10.303, 8.807, 12.024], [5.25, 2.031, 9.734], [0.05, 9.358, 8.895], [5.302, 3.657, 9.528], [3.557, 0.055, 12.333], [6.138, 10.235, 11.866], [4.598, 8.182, 11.648], [6.69, 4.342, 6.805], [7.545, 0.778, 5.181], [4.416, 7.71, 5.91], [2.776, 3.269, 6.185], [7.392, 0.555, 11.324], [5.593, 3.934, 7.947], [2.401, 5.958, 5.626], [9.656, 5.201, 7.456], [9.346, 6.672, 6.845], [7.371, 2.176, 11.678], [8.824, 0.057, 5.909], [2.66, 3.211, 10.881], [0.735, 7.696, 11.258], [0.865, 8.229, 9.744], [1.202, 10.078, 6.002], [2.55, 5.073, 8.082], [4.798, 6.534, 8.226], [0.058, 6.247, 11.377], [3.911, 4.078, 10.265], [6.364, 1.635, 5.938], [6.575, 4.265, 10.346], [6.475, 1.238, 7.52], [7.859, 3.313, 10.584], [3.366, 1.736, 6.292], [7.773, 1.135, 8.503], [0.888, 9.844, 7.592], [3.483, 6.991, 11.683], [8.456, 7.984, 7.17], [6.737, 3.186, 5.693], [6.073, 1.403, 14.031], [7.534, 0.158, 9.769], [1.851, 8.677, 5.409], [4.256, 1.689, 21.021], [4.637, 2.193, 24.393], [10.269, 2.283, 20.616], [9.334, 5.781, 19.354], [1.011, 0.68, 20.782], [2.886, 1.044, 24.818], [10.365, 6.719, 17.539], [6.538, 9.785, 20.933], [2.884, 10.11, 23.29], [6.389, 10.109, 23.288], [2.42, 2.313, 20.337], [4.636, 3.446, 22.812], [4.529, 9.091, 15.424], [6.389, 8.736, 24.758], [9.887, 8.735, 24.77], [8.148, 8.698, 22.807], [6.561, 0.014, 16.833], [2.884, 6.297, 24.819], [1.119, 10.273, 19.119], [4.637, 0.721, 23.003], [9.884, 4.855, 23.294], [8.136, 5.974, 22.999], [6.388, 1.044, 24.817], [9.976, 2.115, 17.187], [8.608, 0.546, 17.155], [4.636, 7.443, 24.39], [0.683, 8.517, 18.224], [1.128, 8.697, 22.807], [8.139, 3.448, 22.81], [9.955, 9.51, 16.955], [8.054, 9.427, 18.708], [6.148, 2.382, 20.992], [1.136, 0.724, 23.001], [2.883, 4.857, 23.297], [4.635, 5.971, 23.004], [1.188, 3.966, 20.656], [2.442, 6.572, 15.836], [6.388, 3.485, 24.765], [2.983, 10.49, 21.255], [8.139, 0.724, 22.998], [5.183, 6.351, 16.63], [9.793, 10.136, 21.217], [1.135, 3.446, 22.814], [2.882, 8.736, 24.758], [6.386, 6.296, 24.817], [8.139, 2.191, 24.392], [6.386, 4.858, 23.294], [8.414, 8.654, 20.547], [4.637, 8.696, 22.807], [7.673, 2.442, 16.138], [8.807, 0.314, 15.058], [7.983, 1.825, 14.23], [2.196, 9.168, 16.937], [8.049, 4.142, 19.73], [10.148, 7.718, 19.911], [8.138, 7.443, 24.39], [0.631, 4.405, 16.058], [9.882, 3.483, 24.768], [8.132, 2.471, 20.624], [3.854, 7.89, 16.851], [1.133, 7.444, 24.391], [2.828, 4.937, 21.183], [9.883, 6.292, 24.819], [9.887, 10.105, 23.292], [9.886, 1.04, 24.819], [1.134, 5.972, 23.003], [6.142, 10.287, 18.974], [7.684, 1.424, 18.929], [10.042, 5.066, 21.167], [5.089, 0.537, 15.475], [2.886, 3.486, 24.769], [1.135, 2.19, 24.396], [8.432, 4.969, 17.227], [3.84, 5.787, 12.594], [4.119, 4.654, 14.777], [7.685, 6.91, 19.774], [2.346, 7.08, 18.427], [2.166, 1.611, 17.388], [9.375, 3.67, 16.249], [4.498, 2.094, 16.425], [1.641, 5.554, 17.308], [3.883, 7.407, 20.542], [5.865, 3.758, 18.084], [2.078, 7.759, 12.166], [9.147, 3.478, 14.365], [2.673, 0.959, 14.555], [4.65, 1.117, 19.194], [7.474, 7.566, 16.71], [1.019, 8.931, 14.716], [5.024, 8.694, 18.391], [3.043, 4.393, 17.577]]}, "structure_after_r2SCAN": {"cell_angstrom": [10.5, 10.5, 30.0], "elements": "O Si Si O O Si Si O O Si O O Si O O O O O Si O O O O O O O O O Si O O Si O O O Si Si O O O Si O O O Si O O Si O O Si Si Si O Si O O O O Si O O Si Si Si O Si Si O O O O Hf Hf O Hf Hf O O O Hf Hf O O O O O O O O O O Hf O O O Hf Hf Hf O O O O O O Hf O Hf O O O O O O O O O Hf Hf Hf O O O Hf O O O Hf O O Hf Hf Hf O O Hf O O Hf O O Hf O Hf O O Ra O O Ra Ta O Ta Ra Ra O O O O Ra Ra O O", "tags": "1000101111101001001100001010101011101111000010000101110001101010001001101211121122121222121222211212211122211212112222212111111212112122221111221111111111111111111", "positions_angstrom": [[10.324, 0.058, 9.996], [2.773, 7.508, 6.062], [5.548, 6.995, 6.866], [3.584, 1.217, 7.807], [2.604, 1.856, 10.045], [3.217, 6.475, 8.572], [10.406, 4.903, 10.544], [2.748, 2.704, 12.429], [4.193, 10.161, 9.891], [4.549, 9.786, 11.45], [8.222, 2.531, 9.195], [2.497, 7.604, 7.661], [2.413, 1.163, 12.97], [8.548, 8.969, 5.904], [0.393, 4.509, 6.641], [0.881, 0.736, 12.399], [6.854, 7.806, 7.378], [10.115, 5.268, 9.004], [3.896, 1.151, 9.359], [0.365, 4.628, 19.058], [9.142, 8.653, 8.474], [6.147, 5.694, 6.104], [2.276, 0.732, 5.675], [8.913, 0.657, 7.441], [1.265, 4.062, 10.712], [10.33, 0.14, 5.297], [8.728, 0.295, 12.14], [8.212, 4.478, 7.348], [10.23, 10.413, 11.62], [4.796, 1.503, 5.524], [9.144, 4.062, 11.126], [2.027, 4.667, 6.594], [3.037, 6.666, 10.137], [10.279, 8.837, 12.035], [5.224, 2.037, 9.727], [0.05, 9.358, 8.895], [5.293, 3.661, 9.535], [3.474, 0.108, 12.321], [6.063, 10.247, 11.818], [4.528, 8.206, 11.668], [6.69, 4.342, 6.805], [7.545, 0.778, 5.181], [4.416, 7.71, 5.91], [2.776, 3.269, 6.185], [7.328, 0.563, 11.322], [5.593, 3.934, 7.947], [2.401, 5.958, 5.626], [9.656, 5.201, 7.456], [9.346, 6.672, 6.845], [7.31, 2.182, 11.642], [8.824, 0.057, 5.909], [2.643, 3.254, 10.886], [0.705, 7.722, 11.286], [0.857, 8.237, 9.755], [1.202, 10.078, 6.002], [2.55, 5.073, 8.082], [4.798, 6.534, 8.226], [-0.012, 6.284, 11.366], [3.904, 4.098, 10.248], [6.364, 1.635, 5.938], [6.579, 4.275, 10.316], [6.475, 1.238, 7.52], [7.846, 3.306, 10.579], [3.366, 1.736, 6.292], [7.773, 1.135, 8.503], [0.888, 9.844, 7.592], [3.445, 6.982, 11.707], [8.456, 7.984, 7.17], [6.737, 3.186, 5.693], [6.035, 1.226, 14.079], [7.496, 0.166, 9.757], [1.851, 8.677, 5.409], [3.973, 1.647, 21.16], [4.337, 2.204, 24.593], [9.957, 2.31, 20.868], [9.081, 5.804, 19.558], [0.697, 0.701, 20.957], [2.586, 1.055, 25.017], [10.116, 6.724, 17.787], [6.203, 9.791, 21.087], [2.584, 10.121, 23.489], [6.089, 10.12, 23.488], [2.136, 2.333, 20.545], [4.336, 3.456, 23.011], [4.176, 9.211, 15.58], [6.089, 8.747, 24.958], [9.587, 8.746, 24.969], [7.847, 8.708, 23.006], [6.399, 0.0, 16.952], [2.584, 6.308, 25.018], [0.651, 10.395, 19.245], [4.337, 0.732, 23.202], [9.584, 4.866, 23.494], [7.836, 5.984, 23.198], [6.087, 1.055, 25.016], [9.791, 2.091, 17.38], [8.421, 0.541, 17.325], [4.336, 7.454, 24.59], [0.436, 8.567, 18.402], [0.828, 8.708, 23.006], [7.839, 3.458, 23.009], [9.631, 9.401, 17.1], [7.829, 9.511, 18.932], [5.873, 2.32, 21.206], [0.835, 0.735, 23.2], [2.583, 4.867, 23.496], [4.335, 5.982, 23.203], [0.905, 3.984, 20.866], [2.103, 6.65, 16.054], [6.088, 3.496, 24.964], [2.674, 10.477, 21.429], [7.838, 0.735, 23.198], [4.874, 6.426, 16.677], [9.503, 10.15, 21.431], [0.835, 3.457, 23.014], [2.582, 8.747, 24.958], [6.086, 6.306, 25.016], [7.838, 2.202, 24.591], [6.086, 4.868, 23.493], [8.138, 8.675, 20.728], [4.337, 8.707, 23.006], [7.518, 2.383, 16.265], [8.832, 0.365, 15.169], [7.885, 1.814, 14.392], [1.908, 9.251, 17.162], [7.733, 4.199, 19.927], [9.858, 7.75, 20.118], [7.838, 7.454, 24.589], [0.473, 4.384, 16.27], [9.582, 3.494, 24.967], [7.835, 2.515, 20.775], [3.602, 7.944, 16.999], [0.833, 7.455, 24.59], [2.512, 4.984, 21.404], [9.583, 6.302, 25.018], [9.586, 10.116, 23.491], [9.586, 1.051, 25.019], [0.834, 5.983, 23.202], [5.904, 10.325, 19.126], [7.417, 1.487, 19.062], [9.75, 5.09, 21.373], [4.971, 0.55, 15.576], [2.586, 3.497, 24.969], [0.835, 2.201, 24.596], [8.244, 4.918, 17.376], [3.804, 5.758, 12.592], [3.557, 4.624, 14.91], [7.41, 6.948, 19.94], [2.122, 7.145, 18.656], [2.005, 1.693, 17.591], [9.227, 3.654, 16.425], [4.337, 2.156, 16.392], [1.412, 5.623, 17.558], [3.799, 7.402, 20.727], [5.669, 3.752, 18.098], [2.038, 7.734, 12.184], [8.986, 3.51, 14.525], [2.469, 1.033, 14.541], [4.375, 1.145, 19.317], [7.251, 7.561, 16.989], [0.788, 9.203, 14.892], [4.804, 8.743, 18.514], [2.813, 4.447, 17.801]]}, "run_times": ["melt and quench of 2 cells with the learned potential PET-MAD, 64 runs (163 atoms): 2,093 to 5,482 s each on 4 vCPUs (AMD EPYC, Intel Xeon).", "r²SCAN relaxation, 128 runs (163 atoms): 359 to 2,235 s each on 16 vCPUs (AMD EPYC, Intel Xeon).", "HSE06 single point, 4 runs (163 atoms): 521 to 1,198 s each on 16 vCPUs (AMD EPYC, Intel Xeon)."]}